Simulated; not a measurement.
{"formula": "K2MnZr2Se6", "space_group": "C2/m", "property": "magnetic ordering temperature, exchange couplings and magnons", "method": {"name": "r²SCAN+rVV10 fit to collinear orders' energies, with a classical Monte Carlo", "program": "The DFT code and UppASD 6.0.2", "known_error": "On insulators in our tests, it came within a quarter of the measured ordering temperature for 8 of 17, and was mostly too high."}, "notes": ["These values belong to the calculated collinear order, which may well not be the real one, and another order would have others.", "The couplings are from the energies of collinear orders, with the relaxed crystal held. 10 runs were made, in cells of up to 22 atoms. The k-meshes have 16 to 20 points.", "The model leaves out anisotropy, which can hold a collinear order against a small gain.", "The Curie–Weiss temperature is much rougher than an ordering temperature, and can have the wrong sign where couplings compete.", "A coupling's neighbours are the number of such pairs that an atom of its first site has, on average.", "With the same couplings, quantum spins S would have mean-field and Curie–Weiss temperatures (S + 1)/S times as large as these classical ones.", "For Cr, Mn, Fe and Ni, r²SCAN's couplings are about 1.2 to 2.2 times too strong (judging by Alaei et al., arXiv:2504.15764). Classical spins order too low, which partly hides that in the temperature.", "The remaining notes are on the crystal's structure and ground state.", "Without a U, the gap in r²SCAN+rVV10 of a compound with moments on an open d shell can be several times too narrow.", "r²SCAN+rVV10 can choose the wrong magnetic order, or give one to a crystal that really has none."], "caution": "Some of these results are doubtful; see the notes after them.", "values": {"neel_temperature_K": null, "mean_field_temperature_K": null, "curie_weiss_temperature_K": -19, "model_keeps_the_order": false, "magnon_bandwidth_meV": null, "mean_spins_with_what_they_induce_μB": {"Mn": 5.0}, "chief_couplings": [{"pair": "Mn–Mn", "distance_Å": 6.73, "neighbours": 2, "spins": "opposed", "J_meV": -1.71}, {"pair": "Mn–Mn", "distance_Å": 6.73, "neighbours": 4, "spins": "half opposed", "J_meV": -0.36}, {"pair": "Mn–Mn", "distance_Å": 8.02, "neighbours": 2, "spins": "opposed", "J_meV": -0.02}]}, "structure": {"cell": {"a": 6.728, "b": 11.651, "c": 8.016, "beta": 106.03}, "sites": [["K", "4g", 0, 0.165, 0], ["Mn", "2c", 0, 0, 0.5], ["Zr", "4h", 0, 0.3329, 0.5], ["Se", "4i", 0.2745, 0, 0.3027], ["Se", "8j", 0.234, 0.1675, 0.697]], "relaxed_in": "r²SCAN+rVV10", "starting_structure": "a calculated one from the Alexandria database"}, "ground_state": {"method": "r²SCAN+rVV10", "program": "dft", "energy_above_hull_meV_per_atom": 0, "magnetic_order": "antiferromagnetic"}, "notes_on_the_results": {"notes": ["They are fitted to E = −Σ J e·e over pairs of unit vectors, so a positive J favours parallel spins. There are 4 couplings, out to 8.9 Å, which take in those of longer bonds. Of the couplings, 1 is too small to tell from none, and taken as none. The fit misses the energies by 0.01 meV per spin, where those energies span 4.2 meV per spin.", "All of one atom's couplings add up to: Mn +3.45 meV. In such a sum each counts as positive where it favours this order. In the model, parallel spins lie 4.2 meV per spin above this order, with the structure held.", "Cooled in UppASD, the model ends in a spiral or canted state, 0.04 meV per spin below this order. That gain is 2.1% of the cooled state's energy. In that state the Mn–Mn pairs at 6.73 Å that are opposed in this order have a mean cosine of −0.51, and the Mn–Mn pairs at 6.73 Å that are parallel in this order have a mean cosine of −0.14.", "In a classical Monte Carlo (UppASD) the cooled state orders at 2.7 K, against 14 K in mean field. Since that state isn't the collinear order that was calculated, neither of its temperatures is given as a value. In one direction its order has next to no stiffness, since its layers or chains are hardly coupled or since couplings cancel, and a lone layer or chain of such spins never quite orders. So the Monte Carlo's figure is only an estimate: the temperature at which the order spreads across the finite sample that was simulated, or across one of its layers. Whether and where the real crystal orders would depend on its anisotropy and on quantum fluctuations, which are left out."]}, "run_times": {"this_property": ["r²SCAN+rVV10 single point, 10 runs (22 atoms, spin-polarised): from 13 s to 34 s (both of those: 18 k-points) on 16 vCPUs (Intel Xeon), summing to 3.2 min.", "UppASD, classical Heisenberg Monte Carlo temperature scan with the model's ground state (2 spins and 8 couplings per cell, supercells of some thousands of spins): 31 s on 16 vCPUs (AMD EPYC).", "Together these used 59 vCPU-minutes."]}}